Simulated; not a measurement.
{"formula": "La3Pt2Zn2Si4", "space_group": "Immm", "property": "orbital make-up of the electronic states", "method": {"name": "r²SCAN, with Löwdin's projections of the states", "program": "our DFT code", "known_error": "In our tests on 61 crystals, our DFT code and VASP agreed within 0.05 eV on a centre and 1 point on a share nine times in ten, but another choice of orbitals often changes a share by 10 to 60% of itself, and typically moves a centre by 0.1 eV, or by 0.3 for an early metal's d and 0.7 for a metal's p."}, "notes": ["Our DFT code projects the states on free atoms' orbitals, made orthogonal by Löwdin's method, and our own script averages over energy, so counts and shares are approximate.", "A shell's centre is the mean energy of the middle 80% of its filled states, over all its element's atoms, and its marks are the means around their 10% and 90% points. Its count includes its share of the bonds, so a formally empty shell has one too.", "In our tests against measurement (in arXiv:1505.05245 and arXiv:2007.11150), r²SCAN put the d states of Zn and Cd 1.6 to 3.2 eV too high.", "Energies are from the Fermi level, and states are counted down to −12 eV, or −17 for La 5d, Zn 3d and Si 3p. A shell may have gaps between its marks, so its centre is a mean and needn't be a level. Weight in a distant band can pull a mark far out, and the centre too.", "Densities of states are of both spins, and are converged to about 5%, except beside narrow peaks and in dips. Those at the Fermi level are averaged over about 0.1 eV, so beside a steep edge they take in its tail.", "The rest of the states lies in shells that aren't named, such as most elements' outer s, or in no orbital, as between the atoms. Most metals' empty p shells aren't projected on, so their neighbours' counts and shares take in part of that weight.", "The d shell of La is wide enough to take in part of the neighbours' states, so its weight in the filled states and at the Fermi level can be too high.", "The f shell of La is empty in the free atom, so its count is mixed in from other states, and its weight in the filled states and at the Fermi level depends much on the projection.", "These states are calculated without spin–orbit coupling, which would split Pt 5d."], "values": {"filled_shells": {"La 5d": {"electrons_per_atom": 2.2, "centre_eV": -2.76, "lower_mark_eV": -7.6, "upper_mark_eV": -0.3}, "La 4f": {"electrons_per_atom": 0.2, "centre_eV": -1.87, "lower_mark_eV": -5.1, "upper_mark_eV": -0.2}, "Pt 5d": {"electrons_per_atom": 8.9, "centre_eV": -3.74, "lower_mark_eV": -5.3, "upper_mark_eV": -2.0}, "Zn 3d": {"electrons_per_atom": 9.9, "centre_eV": -7.74, "lower_mark_eV": -8.1, "upper_mark_eV": -7.4}, "Si 3p": {"electrons_per_atom": 3.2, "centre_eV": -2.95, "lower_mark_eV": -6.3, "upper_mark_eV": -0.6}}, "states_at_the_fermi_level_per_eV_per_atom": 0.38, "mean_states_per_eV_per_atom_in_ranges_from_the_fermi_level": {"−1.5 to 0 eV": 0.5, "−0.3 to 0 eV": 0.47, "0 to 0.3 eV": 0.31, "0 to 1.5 eV": 0.35}, "shares_at_the_fermi_level_percent": {"La 5d": 42, "Si 3p": 28, "Pt 5d": 10, "La 4f": 5, "the rest": 14}, "states_at_the_fermi_level_per_eV_per_atom_of_its_element": {"La 5d": 0.59, "La 4f": 0.071, "Pt 5d": 0.21, "Zn 3d": 0.007, "Si 3p": 0.3}}, "structure": {"cell": {"a": 4.26, "b": 4.254, "c": 24.988}, "sites": [["La", "2a", 0, 0, 0], ["La", "4j", 0.5, 0, 0.3534], ["Pt", "4j", 0.5, 0, 0.0952], ["Zn", "4i", 0, 0, 0.2497], ["Si", "4i", 0, 0, 0.4513], ["Si", "4j", 0.5, 0, 0.1918]], "relaxed_in": "r²SCAN", "starting_structure": "a calculated one from the Open Quantum Materials Database"}, "ground_state": {"method": "r²SCAN", "program": "our DFT code", "energy_above_hull_meV_per_atom": 10, "magnetic_order": "none"}, "notes_on_the_results": {"notes": ["Within 1.5 eV of the Fermi level the density of states, per eV and atom and averaged over about 0.1 eV, is highest (0.65) at −0.80 eV. Within 1.5 eV of the Fermi level it is lowest (0.19) at +1.30 eV."]}, "run_times": {"this_property": ["Our DFT code, r²SCAN single point with density of states (11 atoms, 9×9×9 k-mesh, 16×16×16 k-mesh for the density of states): 67 s on 16 vCPUs (AMD EPYC)."]}}